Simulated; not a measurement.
{"material": "amorphous Zr₄₁Hf₃₇La₂₂ oxide", "nominal_atomic_percent": {"Hf": 12.8, "La": 7.61, "O": 65.4, "Zr": 14.19}, "how_its_cells_were_made": "The learned potential PET-MAD-S 1.6 cooled 6 melts of about 101 atoms (starting temperature 4200 to 4500 K) at 93 to 300 K/ps, with its pressure corrected to DFT's, to 45% of their starting temperature, and then to 300 K in a few ps. VASP, in r²SCAN+rVV10 without spin, then relaxed each glass's atoms and volume at 0 K. Springs kept the hot anions from pairing. So fast a quench leaves more disorder than a real glass has, and the composition may really crystallise or unmix.", "cell": "Number 1 of 6. One cell's values scatter about the glass's.", "atoms_in_the_cell": {"Hf": 13, "La": 8, "O": 66, "Zr": 14}, "structure": {"method": "A learned potential's quench, last relaxed in r²SCAN+rVV10 by our DFT code.", "cubic_cell_side_angstrom": 11.088, "positions_angstrom": {"Hf": [[3.96, 7.69, 2.84], [3.14, 4.39, 3.18], [6.1, 2.04, 2.46], [2.4, 6.12, 10.61], [5.76, 10.1, 4.46], [10.93, 4.07, 1.59], [1.68, 0.79, 7.92], [1.3, 9.19, 10.58], [3.2, 8.26, 7.97], [3.28, 10.86, 1.84], [6.42, 3.51, 7.24], [0.83, 1.21, 0.04], [0.63, 4.01, 8.75]], "La": [[11.04, 6.2, 4.46], [1.7, 9.54, 5.12], [9.59, 10.68, 1.92], [4.13, 2.55, 10.47], [9.13, 6.13, 7.54], [0.65, 1.78, 4.03], [9.19, 9.88, 5.56], [3.39, 5.28, 6.45]], "O": [[5.23, 7.63, 1.19], [1.65, 3.49, 2.35], [4.87, 9.49, 8.34], [4.85, 9.7, 2.62], [2.61, 1.39, 0.74], [3.26, 3.22, 4.85], [2.68, 7.55, 6.23], [7.11, 6.4, 2.54], [3.31, 9.65, 0.02], [10.67, 6.0, 2.12], [7.04, 3.56, 3.47], [5.0, 0.89, 1.22], [9.05, 3.96, 1.01], [8.95, 8.32, 1.59], [6.75, 9.75, 0.55], [10.33, 8.85, 10.45], [7.69, 1.05, 1.8], [10.73, 8.24, 5.4], [2.44, 8.89, 3.0], [3.63, 1.17, 7.74], [1.76, 0.81, 5.89], [7.33, 7.32, 6.14], [9.71, 3.4, 9.11], [5.28, 0.51, 9.82], [9.4, 1.74, 5.32], [4.22, 4.99, 10.77], [4.02, 7.37, 9.9], [10.76, 10.73, 3.93], [4.78, 5.78, 3.54], [4.72, 3.57, 1.94], [2.17, 5.66, 4.37], [6.73, 5.48, 11.02], [1.68, 2.3, 9.54], [9.87, 0.08, 7.53], [7.25, 4.97, 8.54], [10.79, 1.89, 1.52], [5.67, 8.02, 4.12], [6.71, 2.7, 10.89], [0.79, 4.69, 10.87], [8.81, 8.55, 7.86], [2.76, 0.65, 3.55], [7.28, 10.31, 9.03], [0.06, 5.17, 7.17], [4.84, 4.03, 8.35], [7.68, 9.78, 3.59], [3.21, 6.07, 1.66], [0.64, 10.94, 9.56], [6.74, 10.16, 6.36], [0.97, 10.52, 1.08], [1.71, 7.71, 9.22], [8.69, 5.56, 4.82], [2.35, 5.12, 8.76], [5.56, 1.87, 6.39], [1.09, 7.46, 0.53], [6.55, 7.71, 9.54], [10.47, 3.8, 3.67], [7.39, 1.79, 8.18], [9.11, 0.37, 10.64], [8.39, 3.71, 6.57], [4.95, 6.92, 7.54], [5.81, 4.78, 5.82], [4.15, 10.35, 5.6], [0.37, 2.42, 7.4], [9.38, 6.02, 10.06], [2.08, 9.89, 7.63], [5.5, 0.98, 4.01]], "Zr": [[5.46, 5.45, 1.46], [8.19, 4.17, 10.4], [9.35, 10.07, 9.14], [7.0, 8.42, 2.14], [5.74, 0.37, 7.83], [5.22, 9.07, 10.45], [8.68, 3.53, 4.52], [5.46, 5.85, 9.32], [6.67, 8.45, 7.66], [3.77, 1.31, 5.42], [6.66, 6.14, 4.6], [9.41, 2.09, 7.39], [7.07, 0.67, 10.88], [10.11, 7.08, 0.47]]}}, "density": {"method": "The volume that VASP's r²SCAN+rVV10 gave after the learned potential's quench.", "known_error": "It was 4% from the measured density (root mean square) in 45 oxide glasses and dense films.", "g_per_cm3": 7.02}, "thermal_conductivity": {"method": "Calculated by the harmonic theory of Allen and Feldman, in r²SCAN+rVV10 without spin, by our plane-wave PAW DFT code. That relaxed the cell's atoms again at its volume, to 0.003 eV/Å, and found its force constants by perturbation theory, at 500 eV and Γ. They were interpolated to 4×4×4 wavevectors, with the long-ranged forces of the Born charges. A mode's diffusivity sums its couplings to the others by the heat flux, and we gave that sum's delta function a Gaussian's standard deviation of 1.1 meV, which is four spacings of the lower half of the modes. The modes have Bose–Einstein statistics, and the structure is frozen at every temperature. Anharmonicity, the long free paths of sound waves, any electrons' heat and a film's interfaces are left out.", "known_error": "It usually reads low, and it failed its check on films. For about 55 bulk oxide glasses at room temperature, it gave a median 0.8 of the measured value, and 0.65 to 1.1 for eight in ten. About a quarter of those were measured as diffusivities, which we multiplied by our own heat capacities. For 19 oxide and nitride films the median was 0.8 too, but that range was 0.5 to 1.6, and it predicted the changes between one laboratory's films no better than assuming none. In–Zn and In–Ga–Zn oxides read 0.45 to 0.75, and no oxide of Hf or Zr could be checked. Other temperatures are nearly unchecked, and the cold values can be much lower still, as Si₃N₄'s was at 100 K.", "at_300_k_w_per_m_k": 0.819, "along_x_y_and_z_at_300_k_w_per_m_k": [0.763, 0.885, 0.809], "by_temperature_w_per_m_k": {"100 K": 0.415, "150 K": 0.57, "200 K": 0.683, "250 K": 0.763, "300 K": 0.819, "400 K": 0.887, "500 K": 0.925, "600 K": 0.947}}, "dielectric_response": {"method": "Perturbation theory in r²SCAN+rVV10 by our DFT code, on a shifted 2×2×2 mesh, with the ions' part from the harmonic modes at Γ. One soft mode can dominate that part in a cell.", "known_error": "These weren't themselves checked against measurements. In 356 oxide cells both constants were a median 2% above those of a method in VASP, whose static constant erred by about 25% against measured oxides. That one was 1.6 to 1.8 times too high for five of nine films with much La or Zr, and only 0.4 to 0.6 of the four highest measured constants, those of Nb₂O₅, SrTa₂O₆, LaLuO₃ and a bismuth borate.", "electronic_dielectric_constant": 4.41, "static_dielectric_constant": 21.7, "mean_born_charges_e": {"Hf": 4.89, "La": 4.3, "O": -2.54, "Zr": 4.97}}, "notes_on_the_results": {"remarks": ["1 of the 6 melts showed Bragg peaks at first, and ended amorphous only when cooled again, faster."]}, "run_times": ["r²SCAN+rVV10 relaxation, perturbation theory with a field and Allen–Feldman sums in our DFT code (101 atoms): 805 s on 16 vCPUs (AMD EPYC)."]}